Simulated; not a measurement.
{"conductor": "Cu (fcc)", "boundary": "Σ27 (115)[1-10] symmetric tilt boundary", "disorientation_deg": 31.6, "guest": "Ag", "series": ["The resistance that guests add to the Σ27 (115)[1-10] symmetric tilt boundary of Cu (fcc)", "The resistance that Ag adds to conductors' grain boundaries"], "method": "Landauer transmission at zero bias between two semi-infinite perfect crystals, from plane-wave PAW DFT in our DFT code, in r²SCAN, PBEsol and LAK (the meta-GGA of Lebeda, Aschebrock and Kümmel), all on one structure. The junction's potential comes from a slab of 162 atoms, with about 15 Å or more of each crystal, k-points that span 38 Å or more, a Gaussian smearing of 0.1 eV and no search for lower electronic states. Each crystal's potential comes from a bulk run of its own. The plane waves fade out smoothly around 450 eV in r²SCAN, 360 eV in PBEsol and 570 eV in LAK. The conductance per area, G, is averaged over the electrons' energies at 300 K, with the atoms at rest, and is summed over 1,509 inequivalent k-points in r²SCAN, which the program refined. With G₁ and G₂ the perfect crystals' ballistic conductances, the specific resistance is 1/G − (1/G₁ + 1/G₂)/2, a formula that takes the arriving electrons' directions to be randomised. 1 fΩ m² is 10⁻¹⁵ Ω m². Those sizes and methods are of the cell with 3.01 guests per nm². The clean boundary has the same cutoffs, in its own repeat.", "structure_found_by": "The clean boundary is flat, ordered and at 0 K. 4,129 trials on interatomic potentials, ranked by the learned potential PET-MAD, proposed its forms. r²SCAN relaxed the best in a periodic bicrystal, whose boundaries are about 12 Å apart, and this is the lowest that ended soundly, or the simplest that ties with it. It was then set between two perfect crystals at r²SCAN's lattice, which were held at the offset of that bicrystal's grains, and r²SCAN relaxed the 26 Å between them again, in a slab with about 7 Å or more of each. At 1.0 guests per nm², a learned potential proposed the guest's sites, r²SCAN relaxed 7 of them, and the lowest sound one was taken. Each denser cell starts from that site in a smaller repeat, with no new search, so it needn't be the lowest form at its coverage, and whether it would form wasn't calculated. Every cell was relaxed as a bicrystal with guests at one of its two boundaries, whose grains could part and slide, and then between perfect crystals as the clean one was. The guests are an ordered array, and not a random one. The dilute guest had no moment over 0.1 μB, so no cell has spin.", "tests": "On 15 ordered grain boundaries in 11 conductors, 25 Å of each crystal in the slab changed the resistance by at most 0.5%. Relaxing a region about 10 Å thicker around each of those boundaries changed its resistance by at most 2%. As a second code, SIESTA with TBtrans repeated 200 of our smaller ordered boundaries in PBEsol, on the same structures and by the same formula. Of those, 95 had a guest, and 183 were drawn at random. It gave no result on 2 more. Our DFT code's whole resistance differed from SIESTA's by a median 1.3%, and by at most 20%. In seven null tests, in which the guest was the host's own atom in a shaken supercell, the resistance came within 1.5% of the clean boundary's, and our margin for a real change is twice that. Without the refined run, what the guests add in the main method moved by a median 0.2% of the clean boundary's resistance, and by at most 3%, in 51 cells of 19 cases. A null test at copper's coherent twin was then 3.6% off, so without that run the margin is 7% at a boundary that reflects under a tenth.", "lab_check": "We found no usable measurement of what a known amount of an impurity adds to a boundary's resistance. On elemental metals' clean boundaries this method missed its lab check, as in earlier studies, since real polycrystals resisted up to several times as much.", "doubts": ["Some of these results are doubtful; see the notes after them."], "the_dilute_site": {"about": "In r²SCAN, PBEsol and RPBE, on r²SCAN's structures, scaled to each method's lattice, at a fixed length and at 0 K. A negative energy favours the boundary over the guest's lowest site in the bulk. In 20 tests, twice the area moved such an energy by about 0.04 eV on average (3 to 6% of the mean size), and by 0.2 eV at most. The lab check above isn't of these energies.", "sort": "in place of Cu", "distance_from_the_boundary's_plane_A": 2.96, "segregation_energy_eV": {"r²SCAN": -0.49, "PBEsol": -0.48, "RPBE": -0.41}}, "by_coverage": [{"guests_per_nm2": 1.0, "guests'_spacing_along_their_rows_and_between_those_A": [7.6, 13.2], "doubts": ["Some of these results are doubtful; see the notes after them."], "results": {"r²SCAN": {"specific_resistance_fOhm_m2": 0.127, "conductance_per_fOhm_m2": 0.9881, "perfect_crystal's_ballistic_conductance_per_fOhm_m2": 1.13, "percent_of_channels_reflected": 12.5, "program's_estimate_of_the_k_sum's_error_in_the_conductance_percent": 0.2}, "PBEsol": {"specific_resistance_fOhm_m2": 0.127, "conductance_per_fOhm_m2": 0.9908, "perfect_crystal's_ballistic_conductance_per_fOhm_m2": 1.13, "percent_of_channels_reflected": 12.5, "program's_estimate_of_the_k_sum's_error_in_the_conductance_percent": 0.2}, "LAK": {"specific_resistance_fOhm_m2": 0.131, "conductance_per_fOhm_m2": 0.982, "perfect_crystal's_ballistic_conductance_per_fOhm_m2": 1.13, "percent_of_channels_reflected": 12.9, "program's_estimate_of_the_k_sum's_error_in_the_conductance_percent": 0.2}}, "clean_boundary's_specific_resistance_fOhm_m2": {"r²SCAN": 0.121, "PBEsol": 0.122, "LAK": 0.124}, "added_resistance_fOhm_m2": {"r²SCAN": 0.005, "PBEsol": 0.005, "LAK": 0.007}, "added_as_percent_of_the_clean": {"r²SCAN": 4, "PBEsol": 4, "LAK": 5}, "agreement": "All 3 methods with a value have it raise the resistance, by 4% to 5%.", "in_r²SCAN": {"guest's_neighbours_within_1.25_times_its_shortest_bonds_A": {"Cu": [2.58, 2.58, 2.63, 2.63, 2.69, 2.69, 2.71, 2.71, 2.76, 2.76, 2.78, 2.78, 2.99]}, "widening_over_the_clean_boundary_A": 0.04, "grains'_slide_from_the_start_A": 0.02, "largest_change_in_a_distance_under_3.5_A_from_the_start_A": 0.05, "guest's_Bader_charge_e": -0.12}, "notes_on_the_results": {"doubts": ["In r²SCAN and PBEsol and LAK this cell or the clean one lacks the second, refined self-consistent run, so their difference is less sure.", "An atom moved by 0.3 Å in the last relaxation, so this form differs from the bicrystal's."]}}, {"guests_per_nm2": 3.01, "guests'_spacing_along_their_rows_and_between_those_A": [2.5, 13.1], "doubts": ["Some of these results are doubtful; see the notes after them."], "results": {"r²SCAN": {"specific_resistance_fOhm_m2": 0.137, "conductance_per_fOhm_m2": 0.9784, "perfect_crystal's_ballistic_conductance_per_fOhm_m2": 1.13, "percent_of_channels_reflected": 13.4, "program's_estimate_of_the_k_sum's_error_in_the_conductance_percent": 0.3}, "PBEsol": {"specific_resistance_fOhm_m2": 0.136, "conductance_per_fOhm_m2": 0.9816, "perfect_crystal's_ballistic_conductance_per_fOhm_m2": 1.13, "percent_of_channels_reflected": 13.3, "program's_estimate_of_the_k_sum's_error_in_the_conductance_percent": 0.3}, "LAK": {"specific_resistance_fOhm_m2": 0.143, "conductance_per_fOhm_m2": 0.9707, "perfect_crystal's_ballistic_conductance_per_fOhm_m2": 1.13, "percent_of_channels_reflected": 13.9, "program's_estimate_of_the_k_sum's_error_in_the_conductance_percent": 0.2}}, "clean_boundary's_specific_resistance_fOhm_m2": {"r²SCAN": 0.121, "PBEsol": 0.122, "LAK": 0.124}, "added_resistance_fOhm_m2": {"r²SCAN": 0.015, "PBEsol": 0.014, "LAK": 0.019}, "added_as_percent_of_the_clean": {"r²SCAN": 13, "PBEsol": 12, "LAK": 15}, "agreement": "All 3 methods with a value have it raise the resistance, by 12% to 15%.", "in_r²SCAN": {"guest's_neighbours_within_1.25_times_its_shortest_bonds_A": {"Ag": [2.53, 2.53], "Cu": [2.65, 2.65, 2.75, 2.75, 2.78, 2.78, 2.81, 2.81, 2.85, 2.85, 2.92]}, "widening_over_the_clean_boundary_A": 0.13, "grains'_slide_from_the_start_A": 0.07, "largest_change_in_a_distance_under_3.5_A_from_the_start_A": 0.19, "guest's_Bader_charge_e": -0.06}, "notes_on_the_results": {"doubts": ["In r²SCAN and PBEsol and LAK this cell or the clean one lacks the second, refined self-consistent run, so their difference is less sure."]}}], "the_boundary": {"about": "In r²SCAN, for the clean boundary in the periodic bicrystal. A bond joins atoms within 3.05 Å. An atom is disturbed if its neighbours lie, as a root mean square, over a tenth of the shortest bond from their places in either grain. The grains are distorted even in their middles, so the bicrystal's two boundaries interact. ", "lattice_constants_A": [3.576, 3.576, 3.576], "energy_J_m2": 0.767, "excess_volume_A3_per_A2": 0.1, "repeat's_area_A2": 33.2, "the_boundary's_plane_is": "a glide plane", "disturbed_atoms_per_nm2": 72.3, "net_bonds_missing_per_nm2": 6.0, "shortest_distances_A": {"bicrystal": {"Cu–Cu": 2.41}, "bulk": {"Cu–Cu": 2.53}}}, "structure_at_3.01_guests_per_nm2": {"guest's_place_among_the_atoms_between_counted_from_0": 28, "repeat_in_the_plane_A": [[2.5284, 0.0, 0.0], [0.0, 13.1378, 0.0]], "lower_crystal": {"fills_the_heights_below_A": -0.293, "vectors_A": [[-2.5284, 0.0, 0.0], [1.2642, -6.5689, 0.0], [0.0, 2.4329, 0.6881]], "atoms_A": [["Cu", 1.263, 9.842, 6.244]]}, "atoms_between_A": [["Cu", 1.262, 1.074, 0.041], ["Cu", -0.002, 7.656, 0.054], ["Cu", 1.262, 3.503, 0.721], ["Cu", -0.002, 10.089, 0.75], ["Cu", 1.262, 5.945, 1.414], ["Cu", -0.002, 12.515, 1.432], ["Cu", 1.262, 8.391, 2.123], ["Cu", -0.003, 1.792, 2.098], ["Cu", 1.262, 10.829, 2.828], ["Cu", -0.003, 4.216, 2.761], ["Cu", 1.261, 0.106, 3.511], ["Cu", -0.003, 6.668, 3.46], ["Cu", 1.261, 2.501, 4.159], ["Cu", -0.003, 9.137, 4.192], ["Cu", 1.261, 4.924, 4.786], ["Cu", -0.003, 11.575, 4.916], ["Cu", 1.261, 7.408, 5.486], ["Cu", -0.003, 0.814, 5.621], ["Cu", -0.004, 3.211, 6.211], ["Cu", 1.261, 9.9, 6.263], ["Cu", -0.004, 5.662, 6.775], ["Cu", 1.261, 12.273, 7.065], ["Cu", -0.004, 8.171, 7.491], ["Cu", 1.26, 1.542, 7.723], ["Cu", 1.26, 3.984, 8.213], ["Cu", -0.004, 10.525, 8.419], ["Cu", 1.26, 6.453, 8.723], ["Cu", 1.26, 8.694, 9.596], ["Ag", -0.004, 12.931, 9.529], ["Cu", -0.004, 2.434, 9.772], ["Cu", -0.004, 4.938, 10.143], ["Cu", 1.26, 10.803, 10.738], ["Cu", 1.26, 6.798, 11.184], ["Cu", 1.26, 1.146, 11.606], ["Cu", -0.004, 8.807, 11.79], ["Cu", 1.26, 3.574, 11.665], ["Cu", -0.004, 12.194, 12.356], ["Cu", -0.004, 5.422, 12.783], ["Cu", 1.26, 10.17, 13.343], ["Cu", -0.004, 2.671, 13.526], ["Cu", 1.26, 7.46, 13.704], ["Cu", 1.26, 0.515, 13.964], ["Cu", 1.26, 4.661, 14.718], ["Cu", -0.004, 11.633, 14.845], ["Cu", -0.004, 9.053, 15.258], ["Cu", -0.004, 6.564, 15.836], ["Cu", 1.26, 2.352, 15.624], ["Cu", 1.261, 13.147, 16.341], ["Cu", 1.26, 10.669, 16.793], ["Cu", -0.004, 4.145, 16.822], ["Cu", 1.261, 8.237, 17.334], ["Cu", -0.003, 1.698, 17.653], ["Cu", 1.261, 5.875, 18.057], ["Cu", -0.003, 12.331, 18.287], ["Cu", -0.003, 9.902, 18.835], ["Cu", 1.261, 3.432, 18.889], ["Cu", -0.003, 7.522, 19.476], ["Cu", 1.261, 0.919, 19.633], ["Cu", -0.003, 5.125, 20.187], ["Cu", 1.261, 11.593, 20.291], ["Cu", -0.003, 2.654, 20.928], ["Cu", 1.261, 9.185, 20.918], ["Cu", -0.002, 0.181, 21.649], ["Cu", 1.262, 6.783, 21.582], ["Cu", -0.002, 10.877, 22.328], ["Cu", 1.262, 4.354, 22.268], ["Cu", -0.002, 8.455, 22.989], ["Cu", 1.262, 1.903, 22.984], ["Cu", -0.002, 6.032, 23.66], ["Cu", 1.263, 12.592, 23.688], ["Cu", -0.001, 3.6, 24.343], ["Cu", 1.263, 10.15, 24.371], ["Cu", -0.001, 1.16, 25.046], ["Cu", 1.263, 7.718, 25.05]], "upper_crystal": {"fills_the_heights_above_A": 25.387, "vectors_A": [[2.5284, 0.0, 0.0], [-1.2642, 6.5689, 0.0], [0.0, -2.4329, 0.6881]], "atoms_A": [["Cu", 0.0, 9.909, 18.849]]}}, "notes_on_the_results": {"doubts": ["The bicrystal in which it was searched was distorted even in its grains' middles, so thicker grains may have another form."]}, "run_times": ["r²SCAN relaxation between two leads, in our DFT code (114 atoms): 21 s on one H200.", "r²SCAN relaxation of a bicrystal and its third vector, in our DFT code (216 atoms): 161 s on 32 vCPUs (AMD EPYC).", "r²SCAN relaxation of a bicrystal and its third vector, in our DFT code (216 atoms): 16 s on one H100.", "r²SCAN relaxation between two leads, in our DFT code, in which at least one calculation stopped for want of memory: 938 s on 32 vCPUs (AMD EPYC 9755).", "r²SCAN relaxation between two leads, in our DFT code (342 atoms): 1,987 s on 32 vCPUs (AMD EPYC).", "r²SCAN transmission in our DFT code, 2 runs (162 to 486 atoms): 106 to 1,265 s each on one H100.", "PBEsol transmission in our DFT code, 2 runs (162 to 486 atoms): 123 to 1,113 s each on one H100.", "LAK transmission in our DFT code, 2 runs (162 to 486 atoms): 130 to 1,193 s each on one H100.", "r²SCAN relaxation of a bicrystal and its third vector, in our DFT code, 2 runs (72 atoms): 69 to 88 s each on 16 vCPUs (AMD EPYC, AMD EPYC 9755).", "r²SCAN relaxation between two leads, in our DFT code (114 atoms): 18 s on one H100.", "r²SCAN transmission in our DFT code (162 atoms): 7,300 s on 32 vCPUs (Intel Xeon).", "PBEsol transmission in our DFT code (162 atoms): 3,265 s on 32 vCPUs (AMD EPYC).", "LAK transmission in our DFT code (162 atoms): 6,516 s on 32 vCPUs (Intel Xeon)."]}